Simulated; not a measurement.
{"formula": "Mn5Ga6", "space_group": "C2/m", "property": "electric field gradients and quadrupole couplings", "method": {"name": "r²SCAN", "program": "dft", "known_error": "In our tests on 74 crystals, none a known magnet or with a U, 83 quadrupole couplings lay typically 10% from the measured ones, but small ones can be far off, and in four salts with nearly degenerate d orbitals Fe's Mössbauer splittings were mostly 1.6 to 3 times too large."}, "notes": ["The gradients are for atoms at rest. Vzz is the tensor's principal value of largest size. A coupling is the size of eQVzz/h, for the isotope's tabulated quadrupole moment Q (Stone, IAEA, INDC(NDS)-0833, 2021). A site's number counts its element's sites in the structure's order.", "The gradients are those of the magnetic state, whose order, uneven filling of the orbitals or slight distortion can give a site a gradient or an asymmetry that the structure's symmetry forbids. Where it makes a site's atoms differ, the largest is given. An NQR line leaves out the hyperfine field of that order, which would split it.", "The remaining notes are on the crystal's structure and ground state.", "r²SCAN can give a metal moments that are too large, or that the real one lacks, and can choose the wrong order.", "r²SCAN's large moments on Mn made several metals' volumes over 5% too large in our tests."], "caution": "Some of these results are doubtful; see the notes after them.", "structure": {"cell": {"a": 13.212, "b": 5.565, "c": 4.523, "beta": 95.93}, "sites": [["Mn", "2a", 0, 0, 0], ["Mn", "4i", 0.1647, 0, 0.6654], ["Mn", "4i", 0.334, 0, 0.3278], ["Ga", "4h", 0, 0.2606, 0.5], ["Ga", "8j", 0.1645, 0.2548, 0.1649]], "relaxed_in": "r²SCAN", "starting_structure": "a calculated one from the Alexandria database"}, "values": {"sites": {"Mn1": {"Vzz_1e21_V_per_m2": -2.96, "asymmetry": 0.73, "isotope": "55Mn", "quadrupole_coupling_size_MHz": 23.6, "highest_NQR_line_MHz": 6.53}, "Mn2": {"Vzz_1e21_V_per_m2": 5.62, "asymmetry": 0.19, "isotope": "55Mn", "quadrupole_coupling_size_MHz": 44.8, "highest_NQR_line_MHz": 13.4}, "Mn3": {"Vzz_1e21_V_per_m2": -2.81, "asymmetry": 0.37, "isotope": "55Mn", "quadrupole_coupling_size_MHz": 22.5, "highest_NQR_line_MHz": 6.57}, "Ga1": {"Vzz_1e21_V_per_m2": 4.12, "asymmetry": 0.98, "isotope": "69Ga", "quadrupole_coupling_size_MHz": 17.0, "highest_NQR_line_MHz": 9.79}, "Ga2": {"Vzz_1e21_V_per_m2": 3.84, "asymmetry": 0.86, "Vzz_axis": "at 81° to its shortest bond (to Mn)", "isotope": "69Ga", "quadrupole_coupling_size_MHz": 15.9, "highest_NQR_line_MHz": 8.87}}}, "ground_state": {"method": "r²SCAN", "program": "dft", "energy_above_hull_meV_per_atom": 40, "magnetic_order": "antiferromagnetic"}, "notes_on_the_results": {"notes": ["By Löwdin's projections, Ga1's p orbital along the axis of Vzz holds 0.75 electrons, and the two across it 0.85 each on average; Ga2's p orbital along the axis of Vzz holds 0.75 electrons, and the two across it 0.88 each on average. These counts move charge from anions to cations, so they compare only between sites with like neighbours, and to about 0.03 electron. In our tests an imbalance of under 0.2 electron followed the gradient poorly.", "At Mn1, Mn2 and Mn3, a coarser mesh of k-points may change the gradient by up to a quarter, or by 0.04 × 10²¹ V/m² where it is small.", "Where the asymmetry is near 1, Vzz's sign and axis say little.", "The remaining notes are on the crystal's structure and ground state.", "The crystal's relaxation began in space group Immm with 11 atoms in the primitive cell, and didn't keep that symmetry.", "Against the structure on which the magnetic orders were first compared, the lowest one's relaxation strains the crystal by up to 13.3%."]}, "run_times": {"this_property": ["r²SCAN single point with electric field gradients, 2 runs (22 atoms, spin-polarised): 97 s (576 k-points) and 1.9 min (288 k-points) on 16 vCPUs (AMD EPYC).", "r²SCAN single point (22 atoms, 288 k-points, spin-polarised): 2.7 min on 16 vCPUs (AMD EPYC).", "Together these used 1.7 vCPU-hours."]}}